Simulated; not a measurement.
{"material": "amorphous Ge₂₈Sb₁₀Se₆₂", "family": "selector and phase-change alloys", "design": {"base": "Se", "second": "Sb", "second_percent": 10, "third": "Ge", "third_percent": 28, "fourth": null, "fourth_percent": 0}, "nominal_atomic_percent": {"Ge": 28.0, "Sb": 10.0, "Se": 62.0}, "method": "One cell of this glass, which learned potentials quenched from the melt and DFT then relaxed. One cell's values scatter about the glass's. The melts were cooled under a load, which was chosen to bring six trial glasses near their measured densities. So fast a quench leaves more disorder than a real glass has, and the composition may really crystallise or unmix. VASP then calculated the cells in r²SCAN+rVV10 at one k-point, without spin. A cell counts as relaxed if no force is over 0.15 eV/Å. A learned potential proposes how the ions follow a strain or a field, and directions in which it slides are pinned. That can leave one cell's modulus a fifth too high. The moduli are Voigt's averages, an upper bound. Neighbours are counted within 0.4 Å of the sum of their covalent radii but not across four-membered rings, and their means are over the atoms. The mean bond length averages each kind of bond's median. The formation energy is from the elements' crystals and molecules, whose runs had their own cutoff and k-meshes, with no correction. The electrons' responses are plain r²SCAN's. The spectrum is of independent electrons on a finer mesh, with the empty bands raised by HSE06's shift. Tauc's line is fitted where α is 100,000 to 400,000 per cm. The index is at 1550 nm, from that spectrum alone. The index leaves out the defects' absorption, below the Tauc gap or under 0.25 eV in r²SCAN. A nearly gapless cell's index can be a fifth from the others'.", "check_against_measurements": {"summary": "Against measurements on chalcogenide films and glasses, this method's mean error, and its root-mean-square error in a change, were: density 3% low and 4% (32 cases, and 1 with no value); Young's modulus 14% low and 20% (32 cases); index 7% high and 11% (18 cases); dielectric constant κ 4% high and 24% (8 cases, and 2 with no value); Tauc gap 22% low and 29% (27 cases). Over amorphous materials of all sorts, they were 1% high and 2% for 50 bond lengths, and 1% high and 13% for 53 coordination numbers. Between like materials the Tauc gap did no better than predicting no change. There were too few cases to judge dielectric constant κ. No formation energy or thermal conductivity was compared.", "properties": {"density": {"bar": "met", "least_change_taken_as_resolved": "10%"}, "Young's modulus": {"bar": "missed, with an error in a change of 20%, against a bar of 13% and 44% for predicting no change", "least_change_taken_as_resolved": "22%"}, "refractive index": {"bar": "missed, with an error in a change of 11%, against a bar of 3.5% and 22% for predicting no change", "least_change_taken_as_resolved": "13%"}, "mean bond length": {"bar": "missed, with an error in a change of 2.7% among films, against a bar of 2% and 22% for predicting no change", "least_change_taken_as_resolved": "4%"}, "mean coordination number": {"bar": "missed, with an error in a change of 13% (15% among films), against a bar of 10% and 69% for predicting no change", "least_change_taken_as_resolved": "17%"}}, "failed": {"Tauc gap, between like materials": "an error in a change of 29%, against a bar of 9% and 24% for predicting no change"}}, "atoms_in_the_cell": {"Ge": 28, "Sb": 10, "Se": 62}, "density_g_per_cm3": 4.459, "youngs_modulus_gpa": 14.571, "mean_coordination": 2.64, "mean_bond_length_angstrom": 2.447, "formation_energy_ev_per_atom": -0.185, "static_dielectric_constant": 12.022, "refractive_index": 2.751, "tauc_gap_ev": 1.282, "bulk_modulus_gpa": 13.781, "shear_modulus_gpa": 5.504, "electronic_dielectric_constant": 7.293, "hse06_gap_between_levels_at_gamma_ev": 1.558, "failures": [], "structure_from_the_learned_potential": {"cubic_cell_side_angstrom": 14.318, "positions_angstrom": {"Ge": [[13.895, 5.114, 6.146], [4.023, 2.949, 9.473], [3.314, 11.461, 11.466], [13.384, 12.76, 0.063], [2.677, 12.334, 8.069], [9.525, 6.675, 11.234], [1.862, 5.816, 13.133], [5.46, 1.284, 13.145], [7.188, 4.091, 10.984], [1.052, 3.597, 9.237], [12.974, 12.028, 6.603], [5.21, 13.52, 5.504], [1.793, 4.817, 3.724], [1.147, 1.744, 3.775], [10.237, 9.866, 9.176], [9.383, 1.593, 12.417], [10.725, 7.312, 0.512], [4.314, 0.747, 2.235], [3.215, 6.853, 1.302], [8.201, 11.471, 6.694], [12.658, 8.419, 7.809], [13.765, 11.986, 10.675], [10.023, 12.089, 3.444], [4.949, 9.922, 6.315], [12.138, 0.566, 11.75], [12.43, 13.885, 3.459], [11.903, 2.745, 8.912], [8.835, 5.311, 2.765]], "Sb": [[9.347, 5.12, 7.467], [2.508, 8.949, 4.204], [13.659, 9.354, 14.125], [6.335, 4.478, 7.124], [7.213, 8.108, 2.305], [8.044, 0.273, 2.022], [6.929, 11.455, 10.35], [11.102, 3.088, 4.759], [5.682, 11.281, 13.953], [13.876, 4.777, 11.13]], "Se": [[12.069, 0.347, 9.416], [0.813, 6.961, 4.269], [2.173, 1.551, 9.809], [3.545, 9.123, 1.809], [3.026, 10.024, 7.7], [5.105, 11.4, 4.435], [10.102, 2.462, 7.138], [0.897, 6.594, 0.852], [11.503, 2.682, 12.661], [8.739, 10.514, 4.603], [11.59, 7.093, 12.656], [12.652, 0.408, 1.276], [5.749, 2.159, 8.063], [13.859, 0.489, 5.088], [9.21, 12.399, 1.245], [4.019, 13.086, 9.894], [11.907, 11.213, 13.372], [7.203, 12.807, 12.574], [7.816, 2.022, 14.207], [10.065, 12.006, 8.106], [14.005, 6.54, 8.171], [1.144, 3.592, 12.87], [8.818, 9.725, 11.049], [6.717, 5.784, 9.363], [10.263, 8.232, 7.416], [10.629, 5.041, 9.732], [5.117, 9.812, 11.435], [0.322, 3.483, 2.384], [13.704, 9.748, 6.178], [2.992, 4.851, 8.519], [4.379, 2.508, 0.717], [11.489, 5.538, 5.554], [4.157, 6.34, 13.522], [12.274, 8.478, 1.86], [10.267, 14.223, 4.515], [2.176, 14.2, 2.666], [5.555, 1.217, 4.238], [8.75, 8.642, 0.279], [14.298, 14.111, 12.548], [8.609, 3.329, 4.018], [10.644, 5.043, 1.307], [4.628, 7.841, 5.264], [6.798, 5.626, 1.631], [4.942, 3.505, 11.702], [3.123, 14.009, 6.462], [3.467, 12.521, 13.563], [12.464, 9.505, 9.945], [10.192, 13.664, 12.388], [8.245, 5.173, 12.744], [8.205, 1.988, 10.381], [9.005, 7.294, 4.032], [5.793, 13.216, 1.685], [1.066, 6.897, 11.224], [13.905, 2.846, 7.438], [7.112, 13.572, 6.953], [2.4, 3.08, 5.293], [12.322, 11.515, 3.418], [1.292, 10.344, 11.15], [0.641, 11.329, 1.048], [0.392, 12.915, 8.424], [6.954, 9.634, 7.601], [3.947, 5.303, 2.94]]}}, "structure_relaxed_by_dft": {"cubic_cell_side_angstrom": 14.477, "positions_angstrom": {"Ge": [[14.089, 5.293, 6.31], [3.962, 2.855, 9.765], [3.362, 11.577, 11.505], [13.538, 12.761, 14.416], [2.76, 12.476, 8.052], [9.112, 6.727, 11.401], [1.716, 5.908, 13.329], [5.47, 1.167, 13.6], [7.126, 3.965, 11.266], [0.976, 3.658, 9.469], [12.999, 11.751, 6.323], [5.326, 13.723, 5.576], [1.981, 4.963, 3.819], [1.229, 1.92, 3.85], [10.282, 10.164, 9.353], [9.428, 1.529, 12.574], [10.754, 7.415, 0.409], [4.366, 0.861, 2.37], [3.296, 6.969, 1.265], [8.325, 11.699, 6.708], [12.548, 8.434, 7.929], [14.047, 12.134, 10.465], [10.574, 11.734, 3.071], [5.132, 10.117, 6.279], [12.289, 0.568, 11.85], [12.946, 13.898, 3.598], [12.154, 2.922, 9.09], [8.935, 5.53, 2.851]], "Sb": [[9.365, 4.959, 7.521], [2.686, 9.125, 4.138], [13.615, 9.371, 14.03], [6.424, 4.465, 7.456], [7.465, 8.491, 2.504], [8.171, 0.012, 2.048], [7.041, 11.694, 10.348], [11.217, 3.115, 4.71], [5.867, 11.496, 13.958], [13.796, 4.862, 11.288]], "Se": [[12.691, 0.529, 9.541], [1.094, 7.034, 4.632], [2.011, 1.542, 9.976], [3.723, 9.233, 1.727], [3.163, 10.193, 7.6], [5.345, 11.633, 4.437], [10.369, 2.493, 7.193], [0.944, 6.787, 0.957], [11.545, 2.651, 12.79], [9.084, 10.662, 4.765], [11.411, 7.168, 12.642], [12.958, 0.142, 1.338], [5.718, 2.11, 8.333], [13.921, 0.98, 5.111], [9.02, 12.346, 1.108], [4.0, 13.257, 9.95], [11.925, 11.328, 13.447], [7.141, 13.175, 12.508], [7.953, 1.896, 14.466], [9.961, 12.31, 8.356], [13.732, 6.502, 8.478], [0.896, 3.717, 13.094], [8.919, 10.077, 11.257], [6.404, 5.685, 9.74], [10.14, 8.346, 7.821], [10.172, 4.925, 9.937], [5.25, 10.028, 11.519], [0.504, 3.682, 2.434], [13.458, 9.365, 6.0], [2.989, 4.892, 9.041], [4.471, 2.642, 0.892], [11.836, 5.531, 5.283], [4.062, 6.318, 13.6], [12.377, 8.564, 1.704], [10.702, 13.908, 4.356], [2.222, 14.471, 2.828], [5.698, 1.242, 4.322], [8.87, 8.871, 0.318], [14.41, 14.208, 12.668], [8.658, 3.583, 4.169], [10.609, 5.16, 1.23], [4.831, 8.05, 5.199], [6.902, 6.046, 1.769], [4.889, 3.3, 12.008], [3.2, 14.169, 6.481], [3.491, 12.511, 13.667], [12.583, 9.789, 9.931], [10.321, 13.799, 12.35], [8.235, 4.962, 13.032], [8.11, 1.861, 10.611], [9.266, 7.506, 4.111], [5.732, 13.479, 1.589], [0.845, 6.986, 11.434], [14.151, 3.026, 7.49], [7.17, 13.775, 7.07], [2.585, 3.195, 5.337], [13.973, 11.834, 4.043], [1.38, 10.444, 11.083], [0.614, 11.219, 0.762], [0.432, 12.796, 8.139], [7.037, 9.882, 7.684], [4.091, 5.485, 2.951]]}}, "run_times": ["melt and quench on a learned NEP in LAMMPS, and an anneal on PET-MAD-S 1.6, 6 runs (100 atoms): 670 to 726 s each on 4 vCPUs (Intel Xeon).", "r²SCAN+rVV10 relaxation in VASP, 6 runs (100 atoms): 1,303 to 2,041 s each on 16 vCPUs (AMD EPYC).", "r²SCAN response to a field in VASP, 4 runs (100 atoms): 1,298 to 1,922 s each on 16 vCPUs (AMD EPYC, Intel Xeon).", "r²SCAN+rVV10 force constants in VASP, 4 runs (100 atoms): 630 to 994 s each on 16 vCPUs (AMD EPYC, Intel Xeon).", "r²SCAN+rVV10 elastic constants in VASP, 6 runs (100 atoms): 740 to 1,706 s each on 16 vCPUs (AMD EPYC, Intel Xeon).", "HSE06 levels in VASP, 4 runs (100 atoms): 155 to 251 s each on 16 vCPUs (AMD EPYC, Intel Xeon).", "r²SCAN optical spectrum in VASP, 4 runs (100 atoms): 351 to 763 s each on 16 vCPUs (AMD EPYC, Intel Xeon)."]}